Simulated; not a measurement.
{"formula": "KNa4Ag3F12", "space_group": "Im-3", "property": "a calculation that gave no result", "of": {"calculation": "magnetocrystalline anisotropy", "settings": {"functional": "r2SCAN", "self-consistent": false}}, "method": {"name": "magnetocrystalline anisotropy, for the crystal as relaxed in r²SCAN", "program": "dft"}, "notes": ["The remaining notes are on the crystal's structure and ground state.", "Without a U, r²SCAN can turn an insulating oxide or halide with moments into a metal.", "r²SCAN can give a metal moments that are too large, or that the real one lacks, and can choose the wrong order."], "caution": "The crystal's structure or ground state is in some doubt; see the notes after the results.", "structure": {"cell": {"a": 8.236}, "sites": [["K", "2a", 0, 0, 0], ["Na", "8c", 0.25, 0.25, 0.25], ["Ag", "6b", 0, 0.5, 0.5], ["F", "24g", 0, 0.1683, 0.3201]], "relaxed_in": "r²SCAN", "starting_structure": "a calculated one from the Alexandria database"}, "ground_state": {"method": "r²SCAN", "program": "dft", "energy_above_hull_meV_per_atom": 2, "magnetic_order": "ferromagnetic", "kind_of_order_is_decided_in_this_method": false}, "notes_on_the_results": {"notes": ["No orbital moments are given, since the spins' response to spin–orbit coupling could not be solved. By its cubic symmetry the crystal has no anisotropy of second order.", "The remaining notes are on the crystal's structure and ground state.", "The magnetic order is undecided, since the lowest states are too close to rank with confidence.", "The ground state's Fermi level lies less than 0.1 eV above a gap of about 1.4 eV, with 2 electrons between them for every 20 atoms, and less than 0.1 eV below a gap of about 0.9 eV, with 1 hole between them for every 20 atoms."]}, "run_times": {"this_calculation": ["r²SCAN single point with force-theorem magnetic anisotropy, stopped by an error (20 atoms, 6×6×6 k-mesh, spin-polarised): 33 s on 16 vCPUs (Intel Xeon)."]}}